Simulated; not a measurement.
{"formula": "Li2CdSnS4", "space_group": "Pmn2_1", "property": "point defect", "of": {"defect": "S vacancy", "site": ["S", "2a", 0, 0.6847, 0.63]}, "method": {"name": "r²SCAN supercell at one k-point, searched from several starting structures in PBEsol, corrected for its size, and set against HSE06's band edges", "program": "VASP 6.6.1, with our DFT code for the band edges and the permittivity, and pydefect 0.10.1 for the correction", "known_error": "Seven anion vacancies' levels were 0.6 eV from measured ones on average; formation energies were 0.5 eV off for Schottky and Frenkel pairs, nearly all in halides, and a like calculation of neutral oxygen vacancies was 0.8 eV off."}, "notes": ["The remaining notes are on the crystal's structure and ground state.", "The gap in r²SCAN is typically 20 to 30% too narrow, by our tests."], "caution": "Some of these results are doubtful; see the notes after them.", "values": {"host_band_gap_eV": 3.07, "stable_charges": [2, 0], "further_charges_may_be_stable": true, "transition_levels": [{"charges": "+2/0", "above_valence_band_eV": 1.11, "below_conduction_band_eV": 1.95}], "formation_energy_with_fermi_level_at_valence_band_top_eV": {"+2": -1.15, "+1": 0.04, "0": 1.08, "-1": 4.38, "-2": 7.91}, "formation_energy_with_fermi_level_in_mid_gap_eV": 1.08, "growth_for_these_energies": {"favours_the_defect": "most", "chemical_potentials_from_elements_at_0_K_eV": {"S": -0.98}, "in_equilibrium_with": ["elemental Sn", "solid CdS from the Materials Project", "solid Li₂S from the Materials Project"]}, "opposite_growth": {"chemical_potentials_from_elements_at_0_K_eV": {"S": 0.0}, "in_equilibrium_with": ["elemental S"], "adds_to_formation_energy_eV": 0.98}, "capture_of_a_carrier": {"charge_before": 2, "captures": "electron", "zero_phonon_line_eV": 1.88, "relaxation_energy_eV": 1.13, "mean_phonon_energy_meV": 21, "huang_rhys_factor": 54.1, "classical_barrier_to_nonradiative_capture_eV": 0.12, "emission_peak_if_radiative_eV": 0.75, "emission_width_at_300_K_eV": 0.58}}, "structure": {"cell": {"a": 8, "b": 6.988, "c": 6.536}, "sites": [["Li", "4b", 0.2482, 0.1684, 0], ["Cd", "2a", 0, 0.3419, 0.5], ["Sn", "2a", 0, 0.6698, 0.9977], ["S", "2a", 0, 0.3424, 0.1089], ["S", "2a", 0, 0.6847, 0.63], ["S", "4b", 0.2408, 0.8375, 0.1257]], "relaxed_in": "r²SCAN", "starting_structure": "a measured one from the Crystallography Open Database"}, "ground_state": {"method": "r²SCAN", "program": "our DFT code", "energy_above_hull_meV_per_atom": 0, "magnetic_order": "none"}, "notes_on_the_results": {"notes": ["Charges from +2 to −2 were calculated, in a supercell of 48 atoms whose images lie 9.6 Å apart. There, at one mean-value k-point, away from Γ, VASP relaxed 16 defect structures with PBEsol, and then, with r²SCAN, the best at each charge that the defect held. A relaxation stops, often at its first step in the second functional, once it is predicted to gain under 4 meV more in the first or 8 meV in the second, and that gain is counted. One that runs out of steps may have up to 50 meV left. The size correction (after Kumagai and Oba) uses a static permittivity of 6.5 to 8.2 by axis. Of three sites it is on the one that is lowest at a charge of +2, by 0.04 and 0.19 eV in PBEsol. Its other charges were started only there, and on another site its levels may differ.", "Aligned by the mean electrostatic potential, HSE06's valence-band top lies 0.41 eV below r²SCAN's, and its conduction-band bottom 0.18 eV above r²SCAN's, whose gap is 2.48 eV with the supercell's settings. These values leave out spin–orbit coupling, which narrows the ground state's gap by 0.02 eV. Unless it is said below, a deep level stays put while those edges move, so its depth changes by that edge's shift.", "The level (+2/0) takes more than one electron at once, but there the charge +1 lies 0.07 eV higher, so near that a negative U isn't shown. No negative state was found to be stable in the gap (though the crossing (0/−1) lies only 0.23 eV inside the conduction band).", "At a charge of +2, one Sn atom nearby moves 1.1 Å away from the site, and then has 3 S at 2.34 Å. At a charge of 0, its nearest Sn (at first 2.41 Å away) moves about 0.45 Å inwards, its 2 nearest Li (at first 2.42 Å away) move about 0.25 Å outwards, and its nearest Cd (at first 2.54 Å away) moves about 0.3 Å inwards.", "At a charge of −2 it or the atoms near it can rearrange, but the best such structure that was found misses being stable by 0.70 eV where it comes nearest: its nearest Sn (at first 2.41 Å away) moves about 0.35 Å inwards, its 2 nearest Li (at first 2.42 Å away) move about 0.2 Å inwards, and its nearest Cd (at first 2.54 Å away) moves about 0.7 Å inwards.", "At a charge of +2 the defect can capture an electron from the conduction-band bottom, which frees 1.88 eV. The atoms then move, by 13.1 amu^½ Å in mass-weighted distance, and give 1.13 eV to phonons, so the emission peaks at 0.75 eV. Of that relaxation, 0.10 eV is the correction for the cell's size, mostly for the ions' polarisation beyond it. The motion and its forces are only those within the cell. By the forces that set off that motion, the phonons' mean energy is 21 meV, and so the Huang–Rhys factor is 54. That makes the band 0.36 eV wide at half its height in the cold, and 0.58 eV at 300 K. The two states' parabolas cross 0.12 eV up, which is the classical barrier to capture without light. Any error in HSE06's gap passes into these energies. This capture is at the level (+2/+1), 1.19 eV above the valence-band top and 1.88 eV below the conduction-band bottom. That isn't among the levels above, since the state at a charge of +1 misses being stable by 0.07 eV where it comes nearest. In that state, with one unpaired electron and 59% of the atoms' spin on one Sn and one S, its nearest Sn (at first 2.41 Å away) moves by under 0.05 Å on average, its 2 nearest Li (at first 2.42 Å away) move about 0.3 Å outwards, and its nearest Cd (at first 2.54 Å away) moves about 0.7 Å outwards. Stiff modes rule the phonons' mean energy, so the Huang–Rhys factor is a lower bound. In our tests in GaN, this method's emission peaks were 0.15 to 0.9 eV too low.", "With the Fermi level less than 0.57 eV above the valence-band top its energy is below zero, so it would form until it had pushed the Fermi level back.", "Only the nearest neighbours are listed, so longer bonds may be left out. HSE06 often makes so wide a gap too narrow, by a few tenths of an eV or, in the widest, by over 2 eV, so levels may lie further from one edge or both than is given, and one just inside the true gap may be missed. The edges' error also passes into the formation energies of charged states, and of those with a shallow or localised carrier."]}, "run_times": {"this_property": ["Our DFT code, r²SCAN single point (16 atoms, 36 k-points): 12 s on 4 vCPUs (Intel Xeon 6975P-C).", "Our DFT code, HSE06 single point (16 atoms, 36 k-points): 82 s on 16 vCPUs (AMD EPYC).", "Our DFT code, r²SCAN single point with band energies (16 atoms, 54 k-points, bands at 4 k-points): 20 s on 4 vCPUs (AMD EPYC).", "Our DFT code, r²SCAN DFPT Γ-point phonons, permittivity and Born charges with their ground state (16 atoms, 48 k-points, further k-points of its own for the field's response): 93 s on 16 vCPUs (Intel Xeon).", "pydefect, finite-size charge corrections, 18 runs: 2 to 3 s each on 4 vCPUs, summing to 38 s.", "Its runs, timed or not, include those on the perfect crystal, and any on an element, but not those behind its hull of competing phases."]}}